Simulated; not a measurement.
{"formula": "ScPd15Cu4", "space_group": "P4/mmm", "property": "electric field gradients and quadrupole couplings", "method": {"name": "r²SCAN", "program": "dft", "known_error": "In our tests on 74 crystals, 83 quadrupole couplings of various elements lay typically 10% from the measured ones, and within 25% four times in five, though small ones can be far off."}, "caution": "Some of these results are doubtful; see the notes after them.", "structure": {"cell": {"a": 3.872, "c": 19.276}, "sites": [["Sc", "1a", 0, 0, 0], ["Pd", "1c", 0.5, 0.5, 0], ["Pd", "2e", 0, 0.5, 0.5], ["Pd", "2h", 0.5, 0.5, 0.2046], ["Pd", "2h", 0.5, 0.5, 0.4022], ["Pd", "4i", 0, 0.5, 0.1056], ["Pd", "4i", 0, 0.5, 0.3038], ["Cu", "2g", 0, 0, 0.2059], ["Cu", "2g", 0, 0, 0.4015]], "relaxed_in": "r²SCAN", "starting_structure": "a calculated one from the Alexandria database"}, "values": {"sites": null}, "ground_state": {"method": "r²SCAN", "program": "dft", "energy_above_hull_meV_per_atom": 18, "magnetic_order": "none"}, "notes_on_the_results": {"notes": ["The gradients are for atoms at rest. Vzz is the tensor's principal value of largest size, in 10²¹ V/m², and η its asymmetry. C_Q is the size of eQVzz/h, for ⁶³Cu, which has spin 3/2 and Q = −220 mb (Stone, IAEA, INDC(NDS)-0833, 2021). A site's number counts its element's sites in the structure's order. None is given as a value, since a gradient at Cu didn't settle.", "The gradient at Cu1 didn't settle, since its Vzz of about +0.02 changes by 0.07 on a coarser mesh of k-points.", "At Cu2, Vzz = −0.123 along c and η = 0, so ⁶³Cu has C_Q = 0.653 MHz and its NQR line at 0.327 MHz. A coarser mesh of k-points changes it by 22%.", "By Löwdin's projections, Cu2's d orbitals hold 9.77 electrons, and dxy + dx²−y² − (dxz + dyz)/2 − dz² is 0.00, with z along the axis of Vzz. These counts move charge from anions to cations, so they compare only between sites with like neighbours, and to about 0.03 electron. A positive imbalance makes Vzz more positive, but uneven p orbitals, which aren't counted, often outweigh it.", "Vzz at other sites: Sc −0.41, Pd1 −10.5, Pd2 +1.24 (with η = 0.83, so of unsure sign), Pd3 +0.50, Pd4 +1.52, Pd5 −3.83, Pd6 +0.97.", "At another element's site that isn't called unsure, a coarser mesh of k-points may change the gradient by up to a quarter, or by 0.04 × 10²¹ V/m² where it is small."]}, "run_times": {"this_property": ["r²SCAN single point with electric field gradients, 2 runs (20 atoms): 10 s (324 k-points) and 52 s (676 k-points) on 16 vCPUs.", "r²SCAN single point (20 atoms, 864 k-points): 85 s on 16 vCPUs (Intel Xeon).", "Together these used 39 vCPU-minutes."]}}